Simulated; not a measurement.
{"formula": "MgZrRh", "space_group": "P4/nmm", "property": "orbital make-up of the electronic states", "method": {"name": "r²SCAN, with Löwdin's projections of the states", "program": "our DFT code", "known_error": "In our tests on 61 crystals, our DFT code and VASP agreed within 0.05 eV on a centre and 1 point on a share nine times in ten, but another choice of orbitals often changes a share by 10 to 60% of itself, and typically moves a centre by 0.1 eV, or by 0.3 for an early metal's d and 0.7 for a metal's p."}, "notes": ["Our DFT code projects the states on free atoms' orbitals, made orthogonal by Löwdin's method, and our own script averages over energy, so counts and shares are approximate.", "A shell's centre is the mean energy of the middle 80% of its filled states, over all its element's atoms, and its marks are the means around their 10% and 90% points. Its count includes its share of the bonds, so a formally empty shell has one too.", "Energies are from the Fermi level, and states are counted down to −12 eV, or −17 for Zr 4d. A shell may have gaps between its marks, so its centre is a mean and needn't be a level. Weight in a distant band can pull a mark far out, and the centre too.", "Densities of states are of both spins, and are converged to about 5%, except beside narrow peaks and in dips. Those at the Fermi level are averaged over about 0.1 eV, so beside a steep edge they take in its tail.", "The rest of the states lies in shells that aren't named, such as most elements' outer s, or in no orbital, as between the atoms. Most metals' empty p shells aren't projected on, so their neighbours' counts and shares take in part of that weight."], "caution": "The crystal's structure or ground state is in some doubt; see the notes after the results.", "structure": {"origin_choice": 2, "cell": {"a": 3.271, "c": 10.198}, "sites": [["Mg", "2c", 0.25, 0.25, 0.0969], ["Zr", "2c", 0.25, 0.25, 0.3972], ["Rh", "2c", 0.25, 0.25, 0.7493]], "relaxed_in": "r²SCAN", "starting_structure": "a calculated one from the Open Quantum Materials Database"}, "values": {"filled_shells": {"Zr 4d": {"electrons_per_atom": 3.1, "centre_eV": -1.9, "lower_mark_eV": -3.8, "upper_mark_eV": -0.3}, "Rh 4d": {"electrons_per_atom": 8.6, "centre_eV": -2.69, "lower_mark_eV": -3.8, "upper_mark_eV": -1.3}}, "states_at_the_fermi_level_per_eV_per_atom": 0.49, "mean_states_per_eV_per_atom_in_ranges_from_the_fermi_level": {"−1.5 to 0 eV": 0.65, "−0.3 to 0 eV": 0.57, "0 to 0.3 eV": 0.45, "0 to 1.5 eV": 0.45}, "shares_at_the_fermi_level_percent": {"Zr 4d": 51, "Rh 4d": 20, "the rest": 29}, "states_at_the_fermi_level_per_eV_per_atom_of_its_element": {"Zr 4d": 0.74, "Rh 4d": 0.29}}, "ground_state": {"method": "r²SCAN", "program": "our DFT code", "energy_above_hull_meV_per_atom": 25, "magnetic_order": "none"}, "notes_on_the_results": {"notes": ["Within 1.5 eV of the Fermi level the density of states, per eV and atom and averaged over about 0.1 eV, is highest (1.57) at −0.55 eV. It stays above half of that from −0.68 to −0.33 eV. Within 1.5 eV of the Fermi level it is lowest (0.35) at −1.00 eV.", "The remaining notes are on the crystal's structure and ground state.", "The crystal lies 25 meV per atom above another structure of this formula, one built by analogy with a form of MgRhGe, in space group Pnma."]}, "run_times": {"this_property": ["Our DFT code, r²SCAN single point with density of states (6 atoms, 484 k-points, 2,800-point k-mesh for the density of states): 27 s on 4 vCPUs (AMD EPYC)."]}}